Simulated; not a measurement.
{"formula": "Mg4Pd2GeSi", "space_group": "P-6m2", "property": "relaxed structure and formation energy", "method": {"name": "r²SCAN", "program": "dft", "known_error": "On alloys and other crystals with few anions or none in our tests, it missed measured formation enthalpies by 0.05 eV per atom and volumes by 1.5% on average. Its competing phases and elements may have used any of our builds. Put on one zero, their energies agreed within 0.13 meV per atom in nine of ten, but about one magnetic run in fifty ended in another state."}, "notes": ["A learned potential took the relaxation's first steps, and DFT finished it. No distortion of lower symmetry was looked for, except any that an order of spins or orbitals brings, so the crystal may be unstable against one.", "The hull is built from a list of measured and predicted phases of these elements, in the same method. Most of those were relaxed by a learned potential and then loosely by DFT, which in a few left the potential's cell as it was.", "In our tests the cohesive energies of 22 transition metals missed by 0.4 eV per atom on average, and a compound carries its elements' errors in proportion.", "The states at the Fermi level are averaged over about 0.1 eV.", "A label such as Mg1 counts that element's sites, in the structure's order.", "Our list of phases has no other structure of this formula, so none was compared."], "values": {"formation_energy_eV_per_atom": -0.434, "energy_above_hull_meV_per_atom": 100, "cohesive_energy_eV_per_atom": 3.38, "band_gap_eV": 0.0, "states_at_fermi_level_per_eV_per_atom": 0.27, "unenhanced_sommerfeld_coefficient_mJ_per_K2_per_mol_of_atoms": 0.64, "density_g_per_cm3": 4.88, "volume_Å3_per_atom": 17.46, "magnetic_order": "none", "dimensions_of_bonding": 3, "is_polar": false, "nearest_neighbours_Å": {"Pd–Ge": 2.5, "Pd–Si": 2.5, "Mg–Mg": 2.81}, "neighbours": {"Mg1": "4 Mg (1 at 2.81 and 3 at 2.90 Å), 4 Pd (3 at 2.87 and 1 at 2.89 Å) and 3 Si at 2.87 Å", "Mg2": "4 Mg (1 at 2.86 and 3 at 2.90 Å), 4 Pd (1 at 2.86 and 3 at 2.88 Å) and 3 Ge at 2.88 Å", "Pd1": "3 Ge at 2.50 Å and 8 Mg (6 at 2.88 and 2 at 2.89 Å)", "Pd2": "3 Si at 2.50 Å and 8 Mg (2 at 2.86 and 6 at 2.87 Å)", "Ge": "3 Pd at 2.50 Å and 6 Mg at 2.88 Å", "Si": "3 Pd at 2.50 Å and 6 Mg at 2.87 Å"}, "lowest_mixture_of_other_formulas": [{"formula": "Mg4Pd4Si3", "space_group": "C2/c", "share_of_atoms": 0.458, "formation_energy_eV_per_atom": -0.617, "structure_is_by_analogy": true}, {"formula": "Mg2Ge", "space_group": "Fm-3m", "share_of_atoms": 0.375, "formation_energy_eV_per_atom": -0.351, "structure_is_from": "the Materials Project"}, {"formula": "MgPd", "space_group": "Pm-3m", "share_of_atoms": 0.167, "formation_energy_eV_per_atom": -0.717, "structure_is_from": "the Materials Project"}], "energy_above_that_mixture_meV_per_atom": 100}, "structure": {"cell": {"a": 4.336, "c": 8.583}, "sites": [["Mg", "2g", 0, 0, 0.3366], ["Mg", "2h", "1/3", "2/3", 0.1664], ["Pd", "1a", 0, 0, 0], ["Pd", "1d", "1/3", "2/3", 0.5], ["Ge", "1e", "2/3", "1/3", 0], ["Si", "1f", "2/3", "1/3", 0.5]], "relaxed_in": "r²SCAN", "before_relaxation": {"source": "a calculated one from the Open Quantum Materials Database", "space_group": "P-6m2", "cell": {"a": 4.37, "c": 8.639}, "sites": [["Mg", "2g", 0, 0, 0.3365], ["Mg", "2h", "1/3", "2/3", 0.1668], ["Pd", "1a", 0, 0, 0], ["Pd", "1d", "1/3", "2/3", 0.5], ["Ge", "1e", "2/3", "1/3", 0], ["Si", "1f", "2/3", "1/3", 0.5]]}}, "notes_on_the_results": {"notes": ["The formation energy is relative to hcp Mg, fcc Pd (ferromagnetic in r²SCAN, unlike the real metal; the moments lower that metal by about 10 meV per Pd atom), diamond Ge and diamond Si.", "No moments survive from a start with parallel spins."]}, "run_times": {"relaxation_and_ground_state": ["The learned potential PET-MAD, first guess at the structure, which DFT may not use (8 atoms): 11 s on 4 vCPUs (AMD EPYC).", "r²SCAN single point, 4 runs (8 atoms): from 9 s (81 k-points, spin-polarised) to 19 s (864 k-points) on 4 vCPUs, summing to 51 s.", "r²SCAN relaxation (8 atoms, 405 k-points, 5 steps): 18 s on 4 vCPUs (AMD EPYC).", "r²SCAN relaxation (8 atoms, 864 k-points, 4 steps): 11 s on 16 vCPUs (AMD EPYC).", "r²SCAN single point with band energies (8 atoms, 405 k-points, bands at 147 k-points): 24 s on 4 vCPUs (AMD EPYC).", "Together these used 9.9 vCPU-minutes."]}}